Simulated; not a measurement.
{"subject": "Diffusion of Ge in place of Si, with one Si vacancy, at charge 0, along the Σ9 (221)[1-10] symmetric tilt boundary of Si (diamond)", "series": ["Vacancies, alone or with a guest, diffusing along the Σ9 (221)[1-10] symmetric tilt boundary of Si (diamond), in which the moving element or its charge changes", "Diffusion of Ge in place of Si, with one Si vacancy, at charge 0, along grain boundaries of Si (diamond), in which the boundary changes"], "method": "Plane-wave PAW r²SCAN, at a cutoff of 360 eV, with no spin–orbit coupling, zero-point energy, tunnelling or entropy. The periodic cell has 204 sites and one defect, 11.5 Å from its images. Its size is fixed, as are the atoms at its second boundary, 15.5 Å away. The perfect crystal's cell has 216 sites, and meshes that are about as dense. A learned potential proposed the defect's forms and the hops between them, some of several atoms at once, within about 4.5 Å of the boundary. An optimiser of ours then relaxed on r²SCAN's forces the forms that might be lowest, and the forms and saddles of the lowest routes, aiming at 0.03 eV/Å, on 4 k-points and with a Gaussian smearing of 0.01 eV. Those runs had no spin. For some lesser hop it found only a path that stays under the route's top, and no saddle. Hops in which atoms pass from site to site in a ring round the cell were left out. Each relaxed hop was traced from end to end, in steps that move no atom by more than about 0.7 Å, so a short one may have no points but its ends and its top. No frequencies were calculated. Each energy is a single point on 4 k-points, with a search for lower electronic states, extrapolated from a smearing of 0.01 eV. In the hybrids that search is the program's lighter one. The other methods are such single points on r²SCAN's deciding structures, on 4 k-points, scaled to their own volume of Si: HSE06 (300 eV, lengths × 0.999), DD-PBE0 (300 eV, lengths × 1.0024) and PBEsol (300 eV, lengths × 0.9978). Lengths, charges and moments are r²SCAN's. DD-PBE0 is a dielectric-dependent hybrid, whose share of exact exchange, 0.085, is one over r²SCAN's electronic permittivity of the host. Levels are means over the k-points, counted from the perfect crystal's valence edge. One with little share near the defect is the host's. A route is a chain of hops that carries Ge on without end, at least partly along the named direction, and its migration barrier is its highest point over that defect's lowest form. A guest and its vacancy or extra atom travel together, within about half the cell's width, so routes on which they part are left out. Each migration barrier counts from the lowest state in its own cell, so where the boundary binds the mover it can have a higher one than the crystal and still carry more.", "known_errors": "In random cases with a gap, a second search, twice as hard and on another potential, changed the easiest direction's value by 0.14 eV on average (10% of the mean value), and by over 0.1 eV in 2 of 12, and the other direction's by 0.05 eV on average (3% of the mean value), and by over 0.1 eV in 1 of 10. In tests, mostly of metals' grain boundaries, a new search in a cell of about twice the area changed the easiest direction's value by 0.15 eV on average (8% of the mean value), and by over 0.1 eV in 7 of 12, and the other direction's by 0.13 eV on average (6% of the mean value), and by over 0.1 eV in 3 of 11. One ordered boundary or interface at 0 K isn't a real one, which is more disordered and has many routes.", "lab_check": "Too few measurements could be compared to pass or fail our migration barriers in semiconductors. The mean error of r²SCAN was 1.39 eV for 5 activation energies of guests in polycrystalline Si, two of them of one guest (51% of their size, with 4 of ours too low). A dopant's measured one includes the cost of forming the defect that carries it, which a migration barrier doesn't. Counted instead from the dopant on its site, as we did only afterwards, As's two values are 30 and 33% too low.", "clean_boundary": {"method": "r²SCAN", "crystal": "diamond", "sigma": 9, "disorientation_deg": 38.94, "energy_J_m2": 0.226, "excess_volume_A": 0.08, "roomiest_hole_radius_A": 2.63, "roomiest_hole_radius_in_the_bulk_A": 2.36, "repeat_in_coincidence_cells": 1, "found_by": "A search of 747 trials on interatomic potentials, ranked by the learned PET-MAD, varied the grains' slide, the boundary's number of atoms and its repeat, at the crystal's composition. r²SCAN relaxed the lowest candidates, and this is the lowest of those that ended soundly, or the simplest that ties with it."}, "gap_of_the_perfect_crystal_eV": {"r²SCAN": 0.77, "HSE06": 1.13, "DD-PBE0": 0.99, "PBEsol": 0.47}, "doubts": ["Some of these results are doubtful; see the notes after them."], "in_the_perfect_crystal": [{"defect": "Ge in place of Si, with one Si vacancy", "searched": {"PET-MAD": {"starts": 21, "forms": 9, "paths": 45}, "r²SCAN": {"forms": 5, "paths": 3, "further_tops_looked_at": 11}}, "forms": [{"form": "A", "Ge": {"neighbours_A": {"Si": [2.4, 2.4, 2.53]}, "next_atom_beyond_those_A": 3.11, "Voronoi_volume_A3": 23.1, "from_the_nearest_Si_site_A": 0.4, "Bader_charge_e": -0.2}, "emptiest_Si_site_before_it_was_emptied": {"neighbours_A": {"Si": [2.36, 2.36, 2.36, 2.36]}, "next_atom_beyond_those_A": 3.85, "Voronoi_volume_A3": 20.2}, "nearest_atom_to_that_site_now_A": 2.07, "Ge_to_that_A": 2.07, "levels": {"r²SCAN": {"highest_filled": {"eV": -0.03, "share_near_the_defect": 0.26}, "lowest_empty": {"eV": 0.55, "share_near_the_defect": 0.47}}, "HSE06": {"highest_filled": {"eV": 0.01, "share_near_the_defect": 0.29}, "lowest_empty": {"eV": 0.88, "share_near_the_defect": 0.49}}}, "over_the_lowest_form_eV": {"r²SCAN": 0.0}}, {"form": "B", "Ge": {"neighbours_A": {"Si": [2.39, 2.39, 2.4, 2.4]}, "next_atom_beyond_those_A": 3.79, "Voronoi_volume_A3": 20.9, "from_the_nearest_Si_site_A": 0.06, "Bader_charge_e": -0.38}, "emptiest_Si_site_before_it_was_emptied": {"neighbours_A": {"Si": [2.36, 2.36, 2.36, 2.36]}, "next_atom_beyond_those_A": 3.85, "Voronoi_volume_A3": 20.2}, "nearest_atom_to_that_site_now_A": 2.09, "Ge_to_that_A": 4.46, "levels": {"r²SCAN": {"highest_filled": {"eV": -0.06, "share_near_the_defect": 0.22}, "lowest_empty": {"eV": 0.59, "share_near_the_defect": 0.42}}}, "over_the_lowest_form_eV": {"r²SCAN": 0.2}}, {"form": "C", "Ge": {"neighbours_A": {"Si": [2.38, 2.39, 2.4, 2.4]}, "next_atom_beyond_those_A": 3.73, "Voronoi_volume_A3": 20.8, "from_the_nearest_Si_site_A": 0.05, "Bader_charge_e": -0.38}, "emptiest_Si_site_before_it_was_emptied": {"neighbours_A": {"Si": [2.36, 2.36, 2.36, 2.36]}, "next_atom_beyond_those_A": 3.85, "Voronoi_volume_A3": 20.2}, "nearest_atom_to_that_site_now_A": 2.05, "Ge_to_that_A": 3.84, "levels": {"r²SCAN": {"highest_filled": {"eV": -0.05, "share_near_the_defect": 0.23}, "lowest_empty": {"eV": 0.58, "share_near_the_defect": 0.4}}}, "over_the_lowest_form_eV": {"r²SCAN": 0.21}}], "main_hops": [{"hop": 1, "between_forms": ["A", "A"], "atoms_that_move_A": [["Ge", 1.76]], "Ge_at_the_top": {"neighbours_A": {"Si": [2.75, 2.76, 2.76, 2.77, 2.78, 2.79]}, "next_atom_beyond_those_A": 4.02, "Voronoi_volume_A3": 21.4, "Bader_charge_e": -0.03, "moment_muB": 0.04}, "levels": {"r²SCAN": {"highest_filled": {"eV": 0.14, "share_near_the_defect": 0.34}, "lowest_empty": {"eV": 0.4, "share_near_the_defect": 0.46}, "cell_moment_muB": 2.0}}, "top_over_its_two_ends_eV": {"r²SCAN": [0.3, 0.3]}, "top_over_the_lowest_form_eV": {"r²SCAN": 0.3}}, {"hop": 2, "between_forms": ["C", "B"], "atoms_that_move_A": [["Si", 1.84]], "Si_at_the_top": {"neighbours_A": {"Si": [2.67, 2.68, 2.68, 2.72, 2.75, 2.75]}, "next_atom_beyond_those_A": 4.0, "Voronoi_volume_A3": 20.2, "Bader_charge_e": 0.09, "moment_muB": 0.07}, "levels": {"r²SCAN": {"highest_filled": {"eV": 0.07, "share_near_the_defect": 0.33}, "lowest_empty": {"eV": 0.25, "share_near_the_defect": 0.47}, "cell_moment_muB": 2.0}, "HSE06": {"highest_filled": {"eV": 0.1, "share_near_the_defect": 0.35}, "lowest_empty": {"eV": 0.51, "share_near_the_defect": 0.5}, "cell_moment_muB": 2.0}}, "top_over_its_two_ends_eV": {"r²SCAN": [0.31, 0.32]}, "top_over_the_lowest_form_eV": {"r²SCAN": 0.52}}], "lowest_route_in_any_direction": {"hops_in_a_repeat": 10, "repeat_A": 3.85, "highest_hop": 2, "migration_barrier_eV": {"r²SCAN": 0.52, "HSE06": 0.61, "DD-PBE0": 0.57, "PBEsol": 0.34}}}], "at_the_boundary": [{"defect": "Ge in place of Si, with one Si vacancy", "searched": {"PET-MAD": {"starts": 154, "forms": 140, "paths": 576}, "r²SCAN": {"forms": 102, "paths": 44, "further_tops_looked_at": 204}}, "forms": [{"form": "A", "Ge": {"height_A": 2.12, "neighbours_A": {"Si": [2.36, 2.37, 2.38]}, "next_atom_beyond_those_A": 3.43, "Voronoi_volume_A3": 25.0, "from_the_nearest_Si_site_A": 0.06, "moment_muB": -0.33}, "emptiest_Si_site_before_it_was_emptied": {"height_A": 2.7, "neighbours_A": {"Si": [2.31, 2.34, 2.35, 2.35]}, "next_atom_beyond_those_A": 3.42, "Voronoi_volume_A3": 19.4}, "nearest_atom_to_that_site_now_A": 1.79, "Ge_to_that_A": 2.39, "levels": {"r²SCAN": {"highest_filled": {"eV": -0.02, "share_near_the_defect": 0.47}, "lowest_empty": {"eV": 0.72, "share_near_the_defect": 0.55}}, "HSE06": {"highest_filled": {"eV": 0.07, "share_near_the_defect": 0.51}, "lowest_empty": {"eV": 1.07, "share_near_the_defect": 0.56}}}, "over_the_lowest_form_eV": {"r²SCAN": 0.0}}, {"form": "B", "Ge": {"height_A": 3.33, "neighbours_A": {"Si": [2.41, 2.41, 2.56, 3.0]}, "next_atom_beyond_those_A": 3.55, "Voronoi_volume_A3": 24.5, "from_the_nearest_Si_site_A": 0.46}, "emptiest_Si_site_before_it_was_emptied": {"height_A": 2.1, "neighbours_A": {"Si": [2.35, 2.35, 2.36, 2.39]}, "next_atom_beyond_those_A": 3.69, "Voronoi_volume_A3": 21.4}, "nearest_atom_to_that_site_now_A": 2.05, "Ge_to_that_A": 2.08, "levels": {"r²SCAN": {"highest_filled": {"eV": -0.23, "share_near_the_defect": 0.12}, "lowest_empty": {"eV": 0.65, "share_near_the_defect": 0.47}}, "HSE06": {"highest_filled": {"eV": -0.2, "share_near_the_defect": 0.16}, "lowest_empty": {"eV": 1.01, "share_near_the_defect": 0.48}}}, "over_the_lowest_form_eV": {"r²SCAN": 0.05}}, {"form": "C", "Ge": {"height_A": 0.02, "neighbours_A": {"Si": [2.38, 2.43, 2.46, 2.85]}, "next_atom_beyond_those_A": 3.35, "Voronoi_volume_A3": 23.6, "from_the_nearest_Si_site_A": 0.42}, "emptiest_Si_site_before_it_was_emptied": {"height_A": 2.1, "neighbours_A": {"Si": [2.35, 2.35, 2.36, 2.39]}, "next_atom_beyond_those_A": 3.69, "Voronoi_volume_A3": 21.4}, "nearest_atom_to_that_site_now_A": 2.08, "Ge_to_that_A": 2.19, "levels": {"r²SCAN": {"highest_filled": {"eV": -0.24, "share_near_the_defect": 0.12}, "lowest_empty": {"eV": 0.69, "share_near_the_defect": 0.43}}}, "over_the_lowest_form_eV": {"r²SCAN": 0.12}}, {"form": "D", "Ge": {"height_A": 1.27, "neighbours_A": {"Si": [2.36, 2.37, 2.37, 2.39]}, "next_atom_beyond_those_A": 3.64, "Voronoi_volume_A3": 20.9, "from_the_nearest_Si_site_A": 0.03, "moment_muB": -0.0}, "emptiest_Si_site_before_it_was_emptied": {"height_A": 2.7, "neighbours_A": {"Si": [2.31, 2.34, 2.35, 2.35]}, "next_atom_beyond_those_A": 3.42, "Voronoi_volume_A3": 19.4}, "nearest_atom_to_that_site_now_A": 1.78, "Ge_to_that_A": 4.49, "levels": {"r²SCAN": {"highest_filled": {"eV": -0.05, "share_near_the_defect": 0.43}, "lowest_empty": {"eV": 0.79, "share_near_the_defect": 0.47}}}, "over_the_lowest_form_eV": {"r²SCAN": 0.21}}, {"form": "E", "Ge": {"height_A": 1.1, "neighbours_A": {"Si": [2.41, 2.43, 2.46, 2.88]}, "next_atom_beyond_those_A": 3.56, "Voronoi_volume_A3": 23.2, "from_the_nearest_Si_site_A": 0.34, "moment_muB": 0.03}, "emptiest_Si_site_before_it_was_emptied": {"height_A": 1.65, "neighbours_A": {"Si": [2.32, 2.34, 2.34, 2.36]}, "next_atom_beyond_those_A": 3.79, "Voronoi_volume_A3": 20.0}, "nearest_atom_to_that_site_now_A": 1.61, "Ge_to_that_A": 2.11, "host_atoms_well_off_their_sites": 1, "levels": {"r²SCAN": {"highest_filled": {"eV": 0.07, "share_near_the_defect": 0.43}, "lowest_empty": {"eV": 0.5, "share_near_the_defect": 0.43}, "cell_moment_muB": 1.0}}, "over_the_lowest_form_eV": {"r²SCAN": 0.28}}, {"form": "F", "Ge": {"height_A": 1.74, "neighbours_A": {"Si": [2.39, 2.41, 2.42]}, "next_atom_beyond_those_A": 3.02, "Voronoi_volume_A3": 23.4, "from_the_nearest_Si_site_A": 0.28, "moment_muB": 0.06}, "emptiest_Si_site_before_it_was_emptied": {"height_A": 1.24, "neighbours_A": {"Si": [2.34, 2.34, 2.34, 2.35]}, "next_atom_beyond_those_A": 3.61, "Voronoi_volume_A3": 20.2}, "nearest_atom_to_that_site_now_A": 1.72, "Ge_to_that_A": 2.11, "levels": {"r²SCAN": {"highest_filled": {"eV": 0.2, "share_near_the_defect": 0.46}, "lowest_empty": {"eV": 0.54, "share_near_the_defect": 0.47}, "cell_moment_muB": 1.0}}, "over_the_lowest_form_eV": {"r²SCAN": 0.33}}, {"form": "G", "Ge": {"height_A": 1.88, "neighbours_A": {"Si": [2.38, 2.42, 2.46, 2.62]}, "next_atom_beyond_those_A": 3.5, "Voronoi_volume_A3": 23.5, "from_the_nearest_Si_site_A": 0.28}, "emptiest_Si_site_before_it_was_emptied": {"height_A": 0.68, "neighbours_A": {"Si": [2.35, 2.36, 2.37, 2.37]}, "next_atom_beyond_those_A": 3.42, "Voronoi_volume_A3": 20.8}, "nearest_atom_to_that_site_now_A": 1.97, "Ge_to_that_A": 3.5, "levels": {"r²SCAN": {"highest_filled": {"eV": -0.26, "share_near_the_defect": 0.1}, "lowest_empty": {"eV": 0.6, "share_near_the_defect": 0.46}}}, "over_the_lowest_form_eV": {"r²SCAN": 0.51}}], "main_hops": [{"hop": 1, "between_forms": ["E", "F"], "atoms_that_move_A": [["Ge", 1.91]], "Ge_at_the_top": {"height_A": 1.48, "neighbours_A": {"Si": [2.65, 2.72, 2.76, 2.79, 2.82, 2.86]}, "next_atom_beyond_those_A": 3.82, "Voronoi_volume_A3": 21.7, "moment_muB": 0.02}, "levels": {"r²SCAN": {"highest_filled": {"eV": 0.23, "share_near_the_defect": 0.45}, "lowest_empty": {"eV": 0.41, "share_near_the_defect": 0.47}, "cell_moment_muB": 1.0}}, "top_over_its_two_ends_eV": {"r²SCAN": [0.5, 0.45]}, "top_over_the_lowest_form_eV": {"r²SCAN": 0.78}}, {"hop": 2, "between_forms": ["one that isn't listed", "F"], "atoms_that_move_A": [["Si", 1.94], ["Si", 1.83]], "Si_at_the_top": {"height_A": 2.42, "neighbours_A": {"Si": [2.58, 2.61, 2.67, 2.72, 2.72, 2.88]}, "next_atom_beyond_those_A": 3.53, "Voronoi_volume_A3": 20.2}, "levels": {"r²SCAN": {"highest_filled": {"eV": -0.03, "share_near_the_defect": 0.51}, "lowest_empty": {"eV": 0.34, "share_near_the_defect": 0.55}}}, "top_over_the_lowest_form_eV": {"r²SCAN": 0.81}}, {"hop": 3, "between_forms": ["one that isn't listed", "F"], "atoms_that_move_A": [["Si", 1.99], ["Si", 1.45]], "Si_at_the_top": {"height_A": 2.41, "neighbours_A": {"Si": [2.58, 2.61, 2.68, 2.71, 2.72, 2.88]}, "next_atom_beyond_those_A": 3.53, "Voronoi_volume_A3": 20.2}, "levels": {"r²SCAN": {"highest_filled": {"eV": -0.02, "share_near_the_defect": 0.5}, "lowest_empty": {"eV": 0.34, "share_near_the_defect": 0.55}}}, "top_over_the_lowest_form_eV": {"r²SCAN": 0.82}}, {"hop": 4, "between_forms": ["D", "one that isn't listed"], "atoms_that_move_A": [["Si", 2.2]], "Si_at_the_top": {"height_A": 2.42, "neighbours_A": {"Si": [2.58, 2.62, 2.68, 2.73, 2.75, 2.83]}, "next_atom_beyond_those_A": 3.52, "Voronoi_volume_A3": 20.2}, "levels": {"r²SCAN": {"highest_filled": {"eV": -0.02, "share_near_the_defect": 0.49}, "lowest_empty": {"eV": 0.32, "share_near_the_defect": 0.54}}, "HSE06": {"highest_filled": {"eV": 0.08, "share_near_the_defect": 0.52}, "lowest_empty": {"eV": 0.58, "share_near_the_defect": 0.57}}}, "top_over_the_lowest_form_eV": {"r²SCAN": 0.83}}, {"hop": 5, "between_forms": ["D", "E"], "atoms_that_move_A": [["Si", 2.06], ["Si", 1.55]], "Si_at_the_top": {"height_A": 1.44, "neighbours_A": {"Si": [2.53, 2.63, 2.82, 2.84, 2.86], "Ge": [2.66]}, "next_atom_beyond_those_A": 3.82, "Voronoi_volume_A3": 20.7, "moment_muB": -0.0}, "levels": {"r²SCAN": {"highest_filled": {"eV": -0.04, "share_near_the_defect": 0.45}, "lowest_empty": {"eV": 0.23, "share_near_the_defect": 0.54}}, "HSE06": {"highest_filled": {"eV": 0.05, "share_near_the_defect": 0.48}, "lowest_empty": {"eV": 0.49, "share_near_the_defect": 0.58}}}, "top_over_its_two_ends_eV": {"r²SCAN": [0.67, 0.6]}, "top_over_the_lowest_form_eV": {"r²SCAN": 0.88}}, {"hop": 6, "between_forms": ["C", "G"], "atoms_that_move_A": [["Ge", 2.01], ["Si", 1.81]], "Ge_at_the_top": {"height_A": 0.91, "neighbours_A": {"Si": [2.64, 2.65, 2.65, 2.88, 2.88, 3.09]}, "next_atom_beyond_those_A": 3.52, "Voronoi_volume_A3": 23.3, "moment_muB": -0.0}, "levels": {"r²SCAN": {"highest_filled": {"eV": 0.04, "share_near_the_defect": 0.51}, "lowest_empty": {"eV": 0.4, "share_near_the_defect": 0.51}}}, "top_over_its_two_ends_eV": {"r²SCAN": [0.96, 0.57]}, "top_over_the_lowest_form_eV": {"r²SCAN": 1.08}}, {"hop": 7, "between_forms": ["A", "G"], "atoms_that_move_A": [["Si", 1.93], ["Si", 1.85]], "Si_at_the_top": {"height_A": 0.31, "neighbours_A": {"Si": [2.51, 2.56, 2.57, 2.83, 2.84, 2.96]}, "next_atom_beyond_those_A": 3.52, "Voronoi_volume_A3": 21.1, "moment_muB": 0.03}, "levels": {"r²SCAN": {"highest_filled": {"eV": 0.09, "share_near_the_defect": 0.51}, "lowest_empty": {"eV": 0.29, "share_near_the_defect": 0.55}, "cell_moment_muB": 1.0}}, "top_over_its_two_ends_eV": {"r²SCAN": [1.14, 0.63]}, "top_over_the_lowest_form_eV": {"r²SCAN": 1.14}}, {"hop": 8, "between_forms": ["one that isn't listed", "one that isn't listed"], "atoms_that_move_A": [["Si", 2.04], ["Si", 1.59]], "Si_at_the_top": {"height_A": 2.89, "neighbours_A": {"Si": [2.65, 2.66, 2.67, 2.68, 2.78, 2.8]}, "next_atom_beyond_those_A": 3.98, "Voronoi_volume_A3": 20.1, "moment_muB": 0.02}, "levels": {"r²SCAN": {"highest_filled": {"eV": 0.19, "share_near_the_defect": 0.52}, "lowest_empty": {"eV": 0.28, "share_near_the_defect": 0.54}, "cell_moment_muB": 0.5}, "HSE06": {"highest_filled": {"eV": 0.38, "share_near_the_defect": 0.55}, "lowest_empty": {"eV": 0.53, "share_near_the_defect": 0.56}, "cell_moment_muB": 0.5}}, "top_over_the_lowest_form_eV": {"r²SCAN": 1.14}}, {"hop": 9, "between_forms": ["one that isn't listed", "one that isn't listed"], "atoms_that_move_A": [["Si", 2.27], ["Si", 2.09], ["Si", 1.82]], "Si_at_the_top": {"height_A": 1.47, "neighbours_A": {"Si": [2.34, 2.34, 2.43, 2.76]}, "next_atom_beyond_those_A": 3.55, "Voronoi_volume_A3": 21.7, "moment_muB": -0.05}, "levels": {"r²SCAN": {"highest_filled": {"eV": 0.19, "share_near_the_defect": 0.55}, "lowest_empty": {"eV": 0.29, "share_near_the_defect": 0.56}, "cell_moment_muB": 0.5}, "HSE06": {"highest_filled": {"eV": 0.37, "share_near_the_defect": 0.59}, "lowest_empty": {"eV": 0.54, "share_near_the_defect": 0.58}, "cell_moment_muB": 0.5}}, "top_over_the_lowest_form_eV": {"r²SCAN": 1.14}}], "lowest_route_along_[1-10]": {"hops_in_a_repeat": 10, "repeat_A": {"[1-10]": 3.85, "[11-4]": 0.0}, "highest_hop": 5, "migration_barrier_eV": {"r²SCAN": 0.88, "HSE06": 0.98, "DD-PBE0": 0.85, "PBEsol": 0.61}}, "lowest_route_along_[11-4]": {"hops_in_a_repeat": 40, "repeat_A": {"[1-10]": 0.0, "[11-4]": 11.55}, "highest_hop": 9, "migration_barrier_eV": {"r²SCAN": 1.14, "HSE06": 1.31, "DD-PBE0": 1.15, "PBEsol": 0.85}}}], "result": {"in the perfect crystal": {"migration_barrier_eV": {"r²SCAN": 0.52, "HSE06": 0.61, "DD-PBE0": 0.57, "PBEsol": 0.34}}, "along [1-10]": {"migration_barrier_eV": {"r²SCAN": 0.88, "HSE06": 0.98, "DD-PBE0": 0.85, "PBEsol": 0.61}}, "along [11-4]": {"migration_barrier_eV": {"r²SCAN": 1.14, "HSE06": 1.31, "DD-PBE0": 1.15, "PBEsol": 0.85}}, "segregation_energy_eV_negative_if_bound": {"r²SCAN": -0.57, "HSE06": -0.61, "DD-PBE0": -0.53, "PBEsol": -0.45}, "easiest_top_over_the_lowest_state_in_the_perfect_crystal_eV": {"r²SCAN": 0.31, "HSE06": 0.37, "DD-PBE0": 0.31, "PBEsol": 0.16}, "easiest_direction_less_the_perfect_crystal_eV": {"r²SCAN": 0.36, "HSE06": 0.37, "DD-PBE0": 0.28, "PBEsol": 0.26}, "agreement": "The methods agree on the sign. In r²SCAN, HSE06, DD-PBE0 and PBEsol the migration barrier is higher along the boundary. They span 0.11 eV, or 30% of the largest.", "with_the_segregation_energy_counted": {"about": "That difference plus the segregation energy is the change in the activation energy of the flux that this defect carries, while it's dilute and in equilibrium with the perfect crystal. A strongly bound one soon fills its sites, and then gains less. Another defect may carry more.", "easiest_direction_less_the_perfect_crystal_eV": {"r²SCAN": -0.21, "HSE06": -0.24, "DD-PBE0": -0.25, "PBEsol": -0.18}, "agreement": "The methods agree on the sign. In r²SCAN, HSE06, DD-PBE0 and PBEsol that flux has a lower activation energy along the boundary. They span 0.07 eV, or 28% of the largest."}, "log10_rates": {"about": "The common logarithm of (kT/h) exp(−E/kT), per second, with that migration barrier as E. The prefactor is assumed, and entropies and correlation are left out, so it may be off by a few powers of ten. It's for a defect that is already there.", "at_400_C": {"easiest direction": {"r²SCAN": 6.6, "HSE06": 5.8, "DD-PBE0": 6.8, "PBEsol": 8.6, "spread": 2.8}, "perfect crystal": {"r²SCAN": 9.3, "HSE06": 8.6, "DD-PBE0": 8.9, "PBEsol": 10.6, "spread": 2.0}}, "at_1000_C": {"easiest direction": {"r²SCAN": 9.9, "HSE06": 9.5, "DD-PBE0": 10.1, "PBEsol": 11.0, "spread": 1.5}, "perfect crystal": {"r²SCAN": 11.4, "HSE06": 11.0, "DD-PBE0": 11.2, "PBEsol": 12.1, "spread": 1.1}}}}, "structures": {"of": "Ge in place of Si, with one Si vacancy, at the boundary, relaxed in r²SCAN", "cell_A": [[11.549, 0.0, 0.0], [0.0, 11.549, 0.0], [0.0, 0.0, 31.0026]], "boundary_at_z_A": 15.5, "symbols": "Si Si Si Si Si Si Si Si Si Si Si Si Si Si Si Si Si Si Si Si Si Si Si Si Si Si Si Si Si Si Si Si Si Si Si Si Si Si Si Si Si Si Si Si Si Si Si Si Si Si Si Si Si Si Si Si Si Si Si Si Si Si Si Si Si Si Si Si Si Si Si Si Si Si Si Si Si Si Si Si Si Si Si Si Si Si Si Si Si Si Si Si Si Si Si Si Si Si Si Si Si Si Si Si Si Si Si Si Si Si Si Si Si Si Si Si Si Si Si Si Si Si Si Si Si Si Si Si Si Si Si Si Si Si Si Si Si Si Si Si Si Si Si Si Si Si Si Si Si Si Si Si Si Si Si Si Si Si Si Si Si Si Si Si Si Si Si Si Si Si Si Si Si Si Si Si Si Si Si Si Si Si Si Si Si Si Si Si Si Si Si Si Si Si Si Si Si Si Si Si Si Si Ge", "lowest_form_A": [[2.89, 6.93, 0.26], [0.96, 5.62, 0.68], [0.96, 10.05, 1.24], [2.89, 8.79, 1.65], [2.89, 3.01, 29.35], [0.96, 4.27, 29.76], [0.96, 11.39, 30.32], [2.89, 1.16, 30.74], [6.74, 6.93, 0.26], [4.81, 5.62, 0.68], [4.81, 10.05, 1.24], [6.74, 8.79, 1.65], [6.74, 3.01, 29.35], [4.81, 4.27, 29.76], [4.81, 11.39, 30.32], [6.74, 1.16, 30.74], [10.59, 6.93, 0.26], [8.66, 5.62, 0.68], [8.66, 10.05, 1.24], [10.59, 8.79, 1.65], [10.59, 3.01, 29.35], [8.66, 4.27, 29.76], [8.66, 11.39, 30.32], [10.59, 1.16, 30.74], [2.89, 1.55, 2.12], [0.96, 0.33, 2.7], [0.97, 4.84, 2.92], [2.89, 3.56, 3.39], [2.89, 8.05, 3.9], [0.97, 6.75, 4.33], [0.97, 11.24, 4.93], [2.89, 9.94, 5.31], [2.89, 2.94, 5.73], [0.96, 1.65, 6.2], [0.97, 6.1, 6.62], [2.89, 4.85, 7.2], [2.89, 9.32, 7.56], [0.98, 8.02, 7.99], [0.97, 1.02, 8.48], [2.89, 11.26, 8.91], [2.89, 4.28, 9.6], [0.97, 2.92, 9.89], [0.99, 7.4, 10.26], [2.89, 6.25, 11.11], [2.89, 10.59, 11.18], [0.92, 9.34, 11.58], [0.96, 2.2, 12.15], [2.89, 0.93, 12.59], [2.89, 7.01, 13.67], [1.0, 8.46, 13.75], [2.89, 0.11, 14.8], [1.0, 10.3, 15.2], [0.95, 4.57, 15.74], [2.89, 5.88, 15.9], [2.89, 1.46, 16.72], [0.96, 2.72, 17.13], [0.96, 9.98, 17.57], [2.89, 11.19, 18.18], [2.89, 6.7, 18.21], [0.98, 7.97, 18.78], [0.97, 3.48, 19.36], [2.89, 4.81, 19.7], [2.89, 0.31, 20.4], [0.97, 1.6, 20.79], [0.97, 8.63, 21.1], [2.89, 9.9, 21.68], [2.89, 5.45, 22.01], [0.96, 6.74, 22.5], [0.96, 2.23, 23.03], [2.89, 3.53, 23.41], [2.89, 10.55, 23.96], [0.96, 0.3, 24.4], [0.96, 7.39, 24.78], [2.89, 8.65, 25.35], [2.89, 4.16, 25.66], [0.96, 5.43, 26.07], [0.96, 0.96, 26.68], [2.89, 2.27, 27.1], [2.89, 9.31, 27.66], [0.96, 10.6, 28.09], [0.96, 6.1, 28.29], [2.89, 7.3, 28.9], [6.74, 1.53, 2.1], [4.81, 0.33, 2.7], [4.81, 4.84, 2.92], [6.74, 3.55, 3.33], [6.73, 8.05, 3.9], [4.81, 6.75, 4.33], [4.81, 11.24, 4.93], [6.72, 9.94, 5.32], [6.73, 2.91, 5.64], [4.81, 1.66, 6.21], [4.8, 6.1, 6.62], [6.74, 4.81, 7.03], [6.72, 9.32, 7.58], [4.79, 8.02, 7.99], [4.8, 1.02, 8.49], [6.74, 11.27, 8.91], [6.74, 4.15, 9.31], [4.8, 2.92, 9.9], [4.79, 7.4, 10.26], [6.73, 6.13, 10.57], [6.77, 10.62, 11.17], [4.85, 9.33, 11.58], [4.82, 2.22, 12.17], [6.75, 0.93, 12.61], [6.74, 5.46, 12.77], [4.92, 4.19, 13.4], [4.77, 8.46, 13.75], [6.73, 7.27, 14.23], [6.72, 0.08, 14.8], [4.77, 10.3, 15.2], [4.83, 4.56, 15.71], [6.73, 5.91, 16.14], [6.73, 1.46, 16.71], [4.81, 2.72, 17.12], [4.81, 9.98, 17.57], [6.74, 11.19, 18.18], [6.73, 6.69, 18.38], [4.8, 7.97, 18.79], [4.81, 3.48, 19.36], [6.74, 4.78, 19.78], [6.73, 0.31, 20.4], [4.81, 1.6, 20.78], [4.81, 8.64, 21.1], [6.73, 9.89, 21.67], [6.74, 5.44, 22.06], [4.81, 6.74, 22.5], [4.81, 2.23, 23.03], [6.74, 3.51, 23.43], [6.73, 10.55, 23.96], [4.81, 0.3, 24.4], [4.81, 7.39, 24.78], [6.74, 8.65, 25.35], [6.74, 4.15, 25.68], [4.81, 5.43, 26.07], [4.81, 0.96, 26.68], [6.74, 2.26, 27.1], [6.74, 9.31, 27.66], [4.81, 10.6, 28.09], [4.81, 6.1, 28.29], [6.74, 7.3, 28.9], [10.59, 1.53, 2.1], [8.66, 0.32, 2.71], [8.66, 4.84, 2.91], [10.59, 3.55, 3.33], [10.59, 8.05, 3.9], [8.66, 6.75, 4.32], [8.66, 11.22, 4.93], [10.6, 9.94, 5.32], [10.59, 2.91, 5.64], [8.66, 1.65, 6.19], [8.66, 6.11, 6.59], [10.59, 4.81, 7.03], [10.6, 9.32, 7.58], [8.66, 8.05, 7.95], [8.66, 1.01, 8.46], [10.58, 11.27, 8.9], [10.59, 4.15, 9.31], [8.66, 2.9, 9.87], [8.66, 7.4, 10.18], [10.59, 6.13, 10.56], [10.56, 10.61, 11.17], [8.66, 9.28, 11.59], [8.66, 2.24, 12.17], [10.57, 0.93, 12.6], [10.56, 5.47, 12.76], [8.66, 4.23, 13.41], [8.66, 8.52, 13.83], [10.59, 7.27, 14.23], [10.61, 0.08, 14.8], [8.66, 10.36, 15.23], [8.66, 4.6, 15.74], [10.6, 5.92, 16.15], [10.6, 1.46, 16.71], [8.66, 2.72, 17.11], [8.66, 9.99, 17.58], [10.59, 11.19, 18.18], [10.59, 6.69, 18.38], [8.66, 7.98, 18.81], [8.66, 3.47, 19.36], [10.59, 4.78, 19.78], [10.59, 0.31, 20.4], [8.66, 1.59, 20.78], [8.66, 8.64, 21.12], [10.6, 9.89, 21.67], [10.59, 5.44, 22.06], [8.66, 6.74, 22.51], [8.66, 2.23, 23.03], [10.59, 3.51, 23.43], [10.59, 10.55, 23.95], [8.66, 0.3, 24.4], [8.66, 7.39, 24.79], [10.59, 8.65, 25.35], [10.59, 4.15, 25.68], [8.66, 5.43, 26.07], [8.66, 0.96, 26.68], [10.59, 2.26, 27.1], [10.59, 9.31, 27.66], [8.66, 10.6, 28.09], [8.66, 6.1, 28.3], [10.59, 7.3, 28.9], [0.92, 4.22, 13.38]], "top_of_the_easiest_route_A": [[2.89, 6.93, 0.26], [0.96, 5.62, 0.68], [0.96, 10.05, 1.24], [2.89, 8.79, 1.65], [2.89, 3.01, 29.35], [0.96, 4.27, 29.76], [0.96, 11.39, 30.32], [2.89, 1.16, 30.74], [6.74, 6.93, 0.26], [4.81, 5.62, 0.68], [4.81, 10.05, 1.24], [6.74, 8.79, 1.65], [6.74, 3.01, 29.35], [4.81, 4.27, 29.76], [4.81, 11.39, 30.32], [6.74, 1.16, 30.74], [10.59, 6.93, 0.26], [8.66, 5.62, 0.68], [8.66, 10.05, 1.24], [10.59, 8.79, 1.65], [10.59, 3.01, 29.35], [8.66, 4.27, 29.76], [8.66, 11.39, 30.32], [10.59, 1.16, 30.74], [2.89, 1.54, 2.1], [0.97, 0.33, 2.7], [0.97, 4.84, 2.91], [2.9, 3.54, 3.34], [2.9, 8.05, 3.9], [0.97, 6.75, 4.32], [0.98, 11.23, 4.92], [2.9, 9.95, 5.31], [2.9, 2.89, 5.64], [1.0, 1.63, 6.23], [0.98, 6.1, 6.6], [2.9, 4.8, 7.04], [2.91, 9.32, 7.56], [0.98, 8.03, 7.96], [1.02, 0.97, 8.52], [2.96, 11.2, 8.99], [2.9, 4.16, 9.32], [0.99, 2.89, 9.9], [0.99, 7.41, 10.21], [2.91, 6.13, 10.6], [3.03, 10.5, 11.29], [1.02, 9.3, 11.64], [1.0, 2.23, 12.2], [2.94, 0.92, 12.62], [2.89, 5.48, 12.82], [0.96, 4.27, 13.41], [0.98, 8.53, 13.86], [2.99, -0.01, 14.79], [0.96, 10.38, 15.23], [0.87, 4.62, 15.76], [2.8, 5.9, 16.21], [2.9, 1.43, 16.69], [0.94, 2.71, 17.08], [0.92, 10.02, 17.59], [2.87, 11.19, 18.18], [2.84, 6.71, 18.42], [0.91, 8.01, 18.83], [0.94, 3.47, 19.35], [2.85, 4.79, 19.8], [2.87, 0.31, 20.4], [0.94, 1.6, 20.78], [0.93, 8.66, 21.13], [2.85, 9.91, 21.7], [2.86, 5.44, 22.08], [0.93, 6.75, 22.51], [0.94, 2.23, 23.03], [2.86, 3.52, 23.45], [2.86, 10.56, 23.98], [0.94, 0.31, 24.41], [0.94, 7.4, 24.8], [2.87, 8.65, 25.36], [2.87, 4.15, 25.69], [0.95, 5.44, 26.08], [0.95, 0.96, 26.69], [2.87, 2.27, 27.11], [2.88, 9.31, 27.67], [0.95, 10.61, 28.09], [0.96, 6.1, 28.3], [2.88, 7.3, 28.9], [6.74, 1.54, 2.1], [4.82, 0.33, 2.7], [4.82, 4.84, 2.91], [6.75, 3.54, 3.34], [6.75, 8.05, 3.9], [4.82, 6.75, 4.32], [4.83, 11.23, 4.92], [6.75, 9.94, 5.3], [6.76, 2.9, 5.65], [4.83, 1.64, 6.21], [4.83, 6.1, 6.6], [6.76, 4.81, 7.04], [6.76, 9.32, 7.55], [4.83, 8.04, 7.95], [4.84, 0.99, 8.49], [6.76, 11.25, 8.91], [6.76, 4.15, 9.33], [4.83, 2.9, 9.88], [4.83, 7.43, 10.19], [6.75, 6.16, 10.56], [6.78, 10.58, 11.18], [5.0, 9.15, 11.8], [4.85, 2.26, 12.18], [6.75, 0.94, 12.6], [6.66, 5.64, 12.81], [4.81, 4.3, 13.43], [5.65, 7.97, 14.06], [6.74, 0.1, 14.81], [4.94, 10.12, 15.21], [4.74, 4.62, 15.79], [6.48, 6.17, 16.06], [6.7, 1.47, 16.73], [4.79, 2.73, 17.13], [4.8, 9.97, 17.6], [6.72, 11.2, 18.19], [6.66, 6.72, 18.37], [4.77, 8.0, 18.88], [4.78, 3.49, 19.38], [6.7, 4.8, 19.78], [6.71, 0.32, 20.41], [4.79, 1.6, 20.8], [4.77, 8.66, 21.16], [6.71, 9.91, 21.7], [6.71, 5.45, 22.06], [4.78, 6.74, 22.53], [4.79, 2.24, 23.04], [6.71, 3.52, 23.44], [6.72, 10.56, 23.98], [4.79, 0.31, 24.41], [4.79, 7.4, 24.8], [6.72, 8.65, 25.36], [6.72, 4.16, 25.69], [4.8, 5.44, 26.08], [4.8, 0.96, 26.69], [6.72, 2.27, 27.1], [6.73, 9.31, 27.66], [4.8, 10.6, 28.09], [4.8, 6.1, 28.3], [6.73, 7.3, 28.9], [10.59, 1.54, 2.1], [8.67, 0.33, 2.7], [8.67, 4.83, 2.91], [10.6, 3.54, 3.34], [10.6, 8.05, 3.9], [8.67, 6.74, 4.31], [8.68, 11.23, 4.92], [10.6, 9.95, 5.31], [10.62, 2.88, 5.65], [8.68, 1.64, 6.21], [8.68, 6.1, 6.59], [10.61, 4.79, 7.04], [10.61, 9.32, 7.55], [8.68, 8.04, 7.94], [8.69, 1.0, 8.49], [10.62, 11.25, 8.93], [10.62, 4.15, 9.32], [8.68, 2.9, 9.88], [8.69, 7.42, 10.18], [10.61, 6.13, 10.58], [10.64, 10.62, 11.2], [8.71, 9.31, 11.59], [8.63, 2.31, 12.2], [10.58, 0.99, 12.61], [10.58, 5.48, 12.8], [8.59, 4.39, 13.4], [8.46, 8.47, 13.77], [10.5, 7.31, 14.24], [10.57, 0.13, 14.8], [8.64, 10.32, 15.2], [8.47, 4.79, 15.74], [10.49, 5.96, 16.17], [10.51, 1.53, 16.7], [8.58, 2.84, 17.08], [8.63, 9.99, 17.57], [10.53, 11.24, 18.17], [10.54, 6.72, 18.4], [8.6, 7.99, 18.82], [8.62, 3.5, 19.36], [10.56, 4.79, 19.77], [10.55, 0.32, 20.4], [8.63, 1.61, 20.78], [8.62, 8.65, 21.12], [10.55, 9.91, 21.68], [10.56, 5.44, 22.06], [8.64, 6.74, 22.51], [8.64, 2.24, 23.03], [10.57, 3.52, 23.44], [10.56, 10.56, 23.97], [8.64, 0.31, 24.41], [8.64, 7.4, 24.79], [10.57, 8.66, 25.36], [10.57, 4.15, 25.68], [8.65, 5.44, 26.08], [8.65, 0.97, 26.68], [10.57, 2.27, 27.1], [10.58, 9.31, 27.66], [8.65, 10.61, 28.09], [8.66, 6.1, 28.3], [10.58, 7.3, 28.9], [3.08, 7.34, 14.32]]}, "notes_on_the_results": {"doubts": ["For Ge in place of Si, with one Si vacancy, at the boundary: the final single point at its lowest form is magnetic, which lowers it by 0.09 eV in r²SCAN, and it wasn't relaxed in that state.", "For Ge in place of Si, with one Si vacancy, at the boundary: in DD-PBE0, the program doubts its electronic state at its highest point along [11-4]."]}, "run_times": ["search for forms and paths on the learned potential PET-MAD, 3 runs (203 to 215 atoms): 3 to 3,774 s each on 16 vCPUs (AMD EPYC 9755, Intel Xeon).", "r²SCAN relaxations of forms, paths and saddles in the DFT code, 41 runs (203 atoms): 11 to 385 s each on one H100.", "search for forms and paths on the learned potential PET-MAD, 37 runs (203 to 215 atoms): 5 to 2,780 s each on 8 vCPUs (AMD EPYC, AMD EPYC 9755, Intel Xeon).", "force constants on the learned potential PET-MAD, from which DFT's optimiser starts, 6 runs (203 atoms): 64 to 120 s each on 8 vCPUs (AMD EPYC 9755).", "r²SCAN single point, with a search for lower electronic states, in the DFT code, 17 runs (203 to 204 atoms): 495 to 3,953 s each on 8 vCPUs (AMD EPYC 9755).", "HSE06 stresses of the perfect crystal, for its lattice, in the DFT code (2 atoms): 7 s on 16 vCPUs (AMD EPYC).", "HSE06 single point, with a search for lower electronic states, in the DFT code, 9 runs (203 to 216 atoms): 24 to 122 s each on one H100.", "r²SCAN electronic permittivity of the perfect crystal (2 atoms): 3 s on 16 vCPUs (AMD EPYC).", "DD-PBE0 stresses of the perfect crystal, for its lattice, in the DFT code (2 atoms): 12 s on 16 vCPUs (AMD EPYC).", "DD-PBE0 single point, with a search for lower electronic states, in the DFT code, 8 runs (203 to 215 atoms): 26 to 65 s each on one H100.", "PBEsol stresses of the perfect crystal, for its lattice, in the DFT code (2 atoms): 3 s on 16 vCPUs (AMD EPYC).", "PBEsol single point, with a search for lower electronic states, in the DFT code, 10 runs (203 to 216 atoms): 182 to 1,088 s each on 8 vCPUs (AMD EPYC, AMD EPYC 9755).", "r²SCAN band edges of the perfect crystal (2 atoms): 3 s on 16 vCPUs (AMD EPYC).", "HSE06 band edges of the perfect crystal (2 atoms): 5 s on 16 vCPUs (AMD EPYC).", "DD-PBE0 band edges of the perfect crystal (2 atoms): 5 s on 16 vCPUs (AMD EPYC).", "PBEsol band edges of the perfect crystal (2 atoms): 3 s on 16 vCPUs (AMD EPYC).", "r²SCAN relaxations of forms, paths and saddles in the DFT code, 10 runs (215 atoms): 408 to 5,167 s each on 8 vCPUs (AMD EPYC).", "r²SCAN relaxations of forms, paths and saddles in the DFT code (215 atoms): 4,975 s on 32 vCPUs (Intel Xeon).", "r²SCAN single point, with a search for lower electronic states, in the DFT code, 2 runs (215 to 216 atoms): 16 to 17 s each on one H200.", "r²SCAN single point, with a search for lower electronic states, in the DFT code, 4 runs (215 atoms): 15 to 79 s each on one H100.", "HSE06 single point, with a search for lower electronic states, in the DFT code (215 atoms): 29 s on one H200.", "DD-PBE0 single point, with a search for lower electronic states, in the DFT code, 2 runs (215 to 216 atoms): 23 to 28 s each on one H200."]}